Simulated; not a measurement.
{"formula": "NaH2SeI", "space_group": "Pmma", "property": "spin–orbit splittings at the band edges", "method": {"name": "r²SCAN with spin–orbit coupling", "program": "dft", "known_error": "In our tests on 11 semiconductors with no atom heavier than tellurium, r²SCAN's split-off energies were typically 5% under the measured ones (in Carrier and Wei, arXiv:cond-mat/0403409), while its gaps are usually too narrow, and its spin splittings have had only one test against measurement (Sakano et al., arXiv:1205.3005)."}, "notes": ["The bands, and so the gap, were made self-consistent with spin–orbit coupling, with no atom moved.", "The crystal has an inversion, which with time reversal keeps every level twofold, so no band's spins are split.", "Coordinates of k are in the reciprocal axes of the conventional cell.", "The remaining notes are on the crystal's structure and ground state.", "The gap in r²SCAN+rVV10 is typically 20 to 30% too narrow, by our tests.", "With spin–orbit coupling a gap in r²SCAN+rVV10 is usually too narrow, so it needn't be nearer the real one than the gap without."], "values": {"r²SCAN_gap_without_the_coupling_eV": 4.1, "r²SCAN_gap_with_the_coupling_eV": 3.89, "valence_top_at": "near k = (0.33, 0, 0)", "conduction_bottom_at": "Γ", "valence_spin_splitting_meV": 0, "valence_spin_splitting_coefficient_α_eV_Å": 0, "conduction_spin_splitting_meV": 0, "conduction_spin_splitting_coefficient_α_eV_Å": 0}, "structure": {"cell": {"a": 8.075, "b": 4.477, "c": 6.817}, "sites": [["Na", "2a", 0, 0, 0], ["H", "4k", 0.25, 0.2338, 0.4844], ["Se", "2e", 0.25, 0, 0.3319], ["I", "2f", 0.25, 0.5, 0.8545]], "relaxed_in": "r²SCAN+rVV10", "starting_structure": "a calculated one, made by putting other elements into a structure from the Materials Project or the Crystallography Open Database and relaxing it with the learned potential PET-OMat"}, "ground_state": {"method": "r²SCAN+rVV10", "program": "dft", "energy_above_hull_meV_per_atom": 35, "magnetic_order": "none"}, "notes_on_the_results": {"notes": ["Without the coupling, neither edge is a threefold level that lies clear of the other bands, so no split-off energy is given."]}, "run_times": {"this_property": ["r²SCAN single point, 2 runs (10 atoms): 5 s (54 k-points) and 7 s (144 k-points) on 4 vCPUs (AMD EPYC).", "r²SCAN single point with band energies, 3 runs (10 atoms, 54 k-points): from 7 s (bands at 17 k-points) to 12 s (bands at 69 k-points) on 4 vCPUs (Intel Xeon), summing to 26 s.", "r²SCAN+SOC single point with band energies (10 atoms, 54 k-points, with a search for the band edges over many further k-points): 8 s on 16 vCPUs (Intel Xeon).", "Together these used 4.7 vCPU-minutes."]}}